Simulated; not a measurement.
{"formula": "LaMgPd5P2", "space_group": "P4/mmm", "property": "orbital make-up of the electronic states", "method": {"name": "r²SCAN, with Löwdin's projections of the states", "program": "our DFT code", "known_error": "In our tests on 61 crystals, our DFT code and VASP agreed within 0.05 eV on a centre and 1 point on a share nine times in ten, but another choice of orbitals often changes a share by 10 to 60% of itself, and typically moves a centre by 0.1 eV, or by 0.3 for an early metal's d and 0.7 for a metal's p."}, "notes": ["Our DFT code projects the states on free atoms' orbitals, made orthogonal by Löwdin's method, and our own script averages over energy, so counts and shares are approximate.", "A shell's centre is the mean energy of the middle 80% of its filled states, over all its element's atoms, and its marks are the means around their 10% and 90% points. Its count includes its share of the bonds, so a formally empty shell has one too.", "Energies are from the Fermi level, and states are counted down to −12 eV, or −17 for La 5d and P 3p. A shell may have gaps between its marks, so its centre is a mean and needn't be a level. Weight in a distant band can pull a mark far out, and the centre too.", "Densities of states are of both spins, and are converged to about 5%, except beside narrow peaks and in dips. Those at the Fermi level are averaged over about 0.1 eV, so beside a steep edge they take in its tail.", "The rest of the states lies in shells that aren't named, such as most elements' outer s, or in no orbital, as between the atoms. Most metals' empty p shells aren't projected on, so their neighbours' counts and shares take in part of that weight.", "The d shell of La is wide enough to take in part of the neighbours' states, so its weight in the filled states and at the Fermi level can be too high.", "The f shell of La is empty in the free atom, so its count is mixed in from other states, and its weight in the filled states and at the Fermi level depends much on the projection."], "values": {"filled_shells": {"La 5d": {"electrons_per_atom": 2.1, "centre_eV": -3.64, "lower_mark_eV": null, "upper_mark_eV": -0.7}, "La 4f": {"electrons_per_atom": 0.2, "centre_eV": -2.79, "lower_mark_eV": -5.8, "upper_mark_eV": -0.7}, "Pd 4d": {"electrons_per_atom": 9.3, "centre_eV": -3.37, "lower_mark_eV": -5.3, "upper_mark_eV": -1.6}, "P 3p": {"electrons_per_atom": 3.5, "centre_eV": -4.73, "lower_mark_eV": -7.3, "upper_mark_eV": -1.1}}, "states_at_the_fermi_level_per_eV_per_atom": 0.22, "mean_states_per_eV_per_atom_in_ranges_from_the_fermi_level": {"−1.5 to 0 eV": 0.49, "−0.3 to 0 eV": 0.2, "0 to 0.3 eV": 0.32, "0 to 1.5 eV": 0.38}, "shares_at_the_fermi_level_percent": {"Pd 4d": 43, "P 3p": 19, "La 5d": 14, "La 4f": 2, "the rest": 23}, "states_at_the_fermi_level_per_eV_per_atom_of_its_element": {"La 5d": 0.27, "La 4f": 0.036, "Pd 4d": 0.17, "P 3p": 0.18}}, "structure": {"cell": {"a": 4.177, "c": 8.486}, "sites": [["La", "1a", 0, 0, 0], ["Mg", "1b", 0, 0, 0.5], ["Pd", "1d", 0.5, 0.5, 0.5], ["Pd", "4i", 0, 0.5, 0.2795], ["P", "2h", 0.5, 0.5, 0.1354]], "relaxed_in": "r²SCAN", "starting_structure": "a calculated one from the Alexandria database"}, "ground_state": {"method": "r²SCAN", "program": "our DFT code", "energy_above_hull_meV_per_atom": 3, "magnetic_order": "none"}, "notes_on_the_results": {"notes": ["Part of La 5d lies far down, among the s bands, which pull its lower mark down to −9.3 eV, so that isn't given as a value.", "Within 1.5 eV of the Fermi level the density of states, per eV and atom and averaged over about 0.1 eV, is highest (0.91) at −1.45 eV. Within 1.5 eV of the Fermi level it is lowest (0.20) at −0.10 eV."]}, "run_times": {"this_property": ["Our DFT code, r²SCAN single point with density of states (9 atoms, 405 k-points, 2,048-point k-mesh for the density of states): 23 s on 16 vCPUs (AMD EPYC)."]}}